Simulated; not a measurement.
{"formula": "Sc3Ru2PdSn3", "space_group": "P-62m", "property": "optical response and colour of a metal", "method": {"name": "r²SCAN", "program": "dft", "known_error": "In our tests on 21 metals, its reflectance near 633 nm missed the measured one by 4 percentage points in the median, but by 19 to 28 in copper, TiN and AuAl₂, and in an earlier test by 38 in VN."}, "notes": ["The spectrum is that of independent particles, without local fields or spin–orbit coupling. The free electrons' damping isn't calculated, but taken as 0.1 eV. The transitions between bands are smeared by 0.1 eV, and their lifetimes, which would smooth peaks and dips, are left out.", "A reflectance is a flat surface's at normal incidence, and the colour is that of its mirror reflection in daylight. They and ε are means over polarisations. The film is free-standing and has that mean ε, and the sunlight is AM1.5G. The sphere is far smaller than the wavelength, and a value for a range is a mean over photon energy. The dip is the lowest clear local minimum from 390 to 750 nm, and its place is only rough.", "The lowest plasmon is taken as the first energy at which ε₁ rises through zero with an ε₂ under 2, or under 5 if that zero is sharp. The strongest peak of energy loss can lie far higher. Over 8 eV ε₁ often grazes zero, so the plasmon can be many eV wide, and another zero could have counted. Its energy hasn't been tested against measurement."], "values": {"unscreened_plasma_energy_of_free_electrons_eV": 3.62, "least_unscreened_plasma_energy_over_polarisations_eV": 2.73, "polarisation_of_plasmon_and_onset": "along c", "lowest_plasmon_eV": 16.26, "interband_onset_eV": null, "reflectance_percent": {"450 nm": 52, "550 nm": 46, "633 nm": 46, "650 nm": 46}, "permittivity_at_633_nm": {"ε1": 6.8, "ε2": 17}, "dip_in_reflectance": {"wavelength_nm": 570, "reflectance_percent": 46}, "interband_ε2": {"0.5 eV": 44, "0.75 eV": 13, "1 eV": 17, "1.25 eV": 27, "1.5 eV": 21, "2 eV": 17, "3 eV": 17, "5 eV": 9.2}, "colour_CIELAB": {"L*": 74, "a*": 1, "b*": -4, "C*": 5}, "sunlight_absorbed_by_an_opaque_piece_percent": 48, "daylight_through_a_10_nm_film_percent": 25, "width_of_hyperbolic_range_eV": 0.0, "absorption_of_a_small_sphere_in_water_um2_per_um3": {"400 to 700 nm": 12, "700 to 1350 nm": 5.5}, "mean_interband_ε2_from_800_to_2500_nm": 22}, "structure": {"cell": {"a": 7.574, "c": 3.41}, "sites": [["Sc", "3f", 0.3928, 0, 0], ["Ru", "2d", "1/3", "2/3", 0.5], ["Pd", "1a", 0, 0, 0], ["Sn", "3g", 0.7178, 0, 0.5]], "relaxed_in": "r²SCAN", "starting_structure": "a calculated one from the Alexandria database"}, "ground_state": {"method": "r²SCAN", "program": "dft", "energy_above_hull_meV_per_atom": 75, "magnetic_order": "none"}, "notes_on_the_results": {"notes": ["The free electrons' plasma energy is 3.62 eV (2.7 across c and 4.9 along c). The plasmon is given for light polarised along c, where the crystal conducts best. That polarisation's ε₁ first rises through zero at 1.10 eV, but with an ε₂ of 18 that is too damped to count as a plasmon. The lowest zero that is sharp, or has little loss, is the plasmon at 16.26 eV.", "Up to 8 eV, the mean ε₂ of the transitions between bands has local peaks of 27 at 1.2 eV and 20 at 2.6 eV. For light polarised along c, the ε₂ of the transitions between bands is already over 1 at 0.3 eV, the lowest energy that is looked at, so no onset is given. A clear window, in which it stays under 1 just above the plasmon, is looked for only where the plasmon lies under 5 eV.", "The absorption of a small sphere of it in water has no strong, clear peak between 0.5 and 5 eV, but rises to 58 μm² per μm³ by 5 eV. The sphere's plasmon needs ε₁ near −3.5 and a small ε₂.", "From 2.62 eV to 2.93 eV, ε₁ is negative for one polarisation and positive for another, and that is the widest of several such stretches. But to count as hyperbolic it has to be larger in size than ε₂ in both, and no such range is 0.05 eV wide. Within that stretch it comes nearest at 2.80 eV, where ε is 5.7 + 21i across c and −3.3 + 14i along c."]}, "run_times": {"this_property": ["r²SCAN single point with independent-particle optics (9 atoms, 468 k-points, 144 bands, k·p interpolation between the k-points): 1.7 min on 4 vCPUs (AMD EPYC)."]}}